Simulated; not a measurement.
{"formula": "Ba2Pd2Al", "space_group": "R-3m", "property": "plasma frequency and Fermi velocity", "method": {"name": "r²SCAN+rVV10", "program": "The DFT code and BoltzTraP2 26.3.1", "known_error": "In our tests on 28 metals, its plasma frequencies missed the measured ones by 13% in the median and were mostly too high, most of all in the magnets Fe and FeSn, at 1.7 and 2.6 times the measured."}, "notes": ["BoltzTraP2 interpolated the bands from 438 irreducible k-points. The sums over the Fermi surface are at 300 K, without spin–orbit coupling. The plasma frequency is Drude's, unscreened. All electrons are taken to have one mean free path λ, which isn't calculated. Correlations that make electrons heavier are left out.", "These are the figures of the magnetic order that is given, and can change much with that order."], "caution": "The crystal's structure or ground state is in some doubt; see the notes after the results.", "values": {"plasma_frequency_eV": 3.65, "rms_fermi_velocity_1e5_m_per_s": 5.54, "resistivity_times_mean_free_path_1e-16_ohm_m2": 22.3, "lowest_plasma_frequency_eV": 1.86, "highest_plasma_frequency_eV": 4.27, "resistivity_times_mean_free_path_along_best_axis_1e-16_ohm_m2": 16.9, "resistivity_times_mean_free_path_along_worst_axis_1e-16_ohm_m2": 61.0, "spin_polarisation_of_current_percent": 10}, "structure": {"cell": {"a": 4.378, "c": 28.792}, "sites": [["Ba", "6c", 0, 0, 0.4268], ["Pd", "6c", 0, 0, 0.3124], ["Al", "3a", 0, 0, 0]], "relaxed_in": "r²SCAN+rVV10", "starting_structure": "a calculated one from the Alexandria database"}, "ground_state": {"method": "r²SCAN+rVV10", "program": "dft", "energy_above_hull_meV_per_atom": 11, "magnetic_order": "ferromagnetic", "kind_of_order_is_decided_in_this_method": false}, "notes_on_the_results": {"notes": ["The plasma frequency is 4.27 eV in the ab plane and 1.86 along c, with a root mean square of 3.65.", "The resistivity times λ is 16.9 × 10⁻¹⁶ Ω m² in the ab plane and 61.0 along c, with a harmonic mean of 22.3.", "The mean plasma frequency is 2.70 eV for the majority spin and 2.45 eV for the minority spin, which add in squares. In these sums the two spins have 0.30 and 0.22 states per eV and atom, with root-mean-square velocities of 5.40 and 5.71 × 10⁵ m/s. With one relaxation time, the current's spin polarisation is 10%, in favour of the majority spin.", "The remaining notes are on the crystal's structure and ground state.", "The crystal's strongest bonds, judged by their lengths, formed layers before its relaxation, and now form a three-dimensional network.", "The magnetic order is undecided, since no order with opposed spins was tried. DFT often gives a metal weak moments that the real one lacks, so this one's may not be real."]}, "run_times": {"this_property": ["r²SCAN+rVV10 single point with band energies, 5 runs (5 atoms, 722 k-points, spin-polarised): from 14 s (bands at 66 k-points) to 22 s (bands at 438 k-points) on 16 vCPUs (AMD EPYC), summing to 95 s.", "BoltzTraP2, band interpolation and Boltzmann transport, 3 runs (5 atoms, 7 bands): from 6 s (438 irreducible k-points) to 8 s (144 irreducible k-points) on 4 vCPUs (AMD EPYC), summing to 22 s.", "Together these used 27 vCPU-minutes."]}}